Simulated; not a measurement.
{"formula": "NiCoTeO6", "space_group": "P4_2nm", "property": "effective masses", "method": {"name": "r²SCAN+U without spin–orbit coupling or phonons, as the bare bands' conductivity masses, averaged over each edge's carriers at 300 K", "program": "The DFT code and BoltzTraP2 26.3.1", "known_error": "Our tests don't cover masses that fail their checks, or that are from a gap under 0.1 eV."}, "notes": ["These masses can depend strongly on the U, and with the same U two codes differed by a quarter in one of our tests. Real carriers in such a crystal may hop as small polarons, which are left out.", "The remaining notes are on the crystal's structure and ground state.", "In our tests on oxides, the gap in r²SCAN with a U missed measured ones by 0.5 eV on average, and was about as often too wide as too narrow.", "r²SCAN+U can choose the wrong magnetic order, or give one to a crystal that really has none."], "caution": "Some of these results are doubtful; see the notes after them.", "values": {"electron_mass_mₑ": null, "hole_mass_mₑ": null}, "structure": {"cell": {"a": 4.483, "c": 8.998}, "sites": [["Ni", "2a", 0, 0, 0], ["Co", "2a", 0, 0, 0.3334], ["Te", "2a", 0, 0, 0.6674], ["O", "4c", 0.189, 0.189, 0.4979], ["O", "4c", 0.1956, 0.1956, 0.1712], ["O", "4c", 0.202, 0.202, 0.8305]], "relaxed_in": "r²SCAN+U (U = 2.4 eV on Ni and 2.3 eV on Co)", "starting_structure": "a calculated one from the Alexandria database"}, "ground_state": {"method": "r²SCAN+U", "program": "dft", "energy_above_hull_meV_per_atom": 48, "magnetic_order": "ferromagnetic"}, "notes_on_the_results": {"notes": ["Carrier masses, by BoltzTraP2 on the DFT code's bands in r²SCAN+U without spin–orbit coupling, whose gap is 0.09 eV. They are averaged over the carriers in all of a band edge's valleys at 300 K, with one relaxation time. The figures in these notes are only a guide, and aren't given as values.", "Electrons, whose edge lies at A: 0.32 mₑ in the ab plane and 2.20 along c, with a harmonic mean of 0.45. Their density-of-states mass, that of one band with both spins which would hold as many carriers as all their valleys do, is 0.44 mₑ. At the edge's own wavevector, the next band of its spin lies 0.12 eV higher. Among the states within 0.1 eV of the edge, that vertical distance falls to about 0.06 eV. The other spin's edge lies about 1.41 eV higher.", "Holes, whose edge lies at X: 3.45 mₑ in the ab plane and 1.49 along c, with a harmonic mean of 2.40. Their density-of-states mass, that of one band with both spins which would hold as many carriers as all their valleys do, is 5.17 mₑ. Two bands of one spin meet at the edge. The other spin's edge lies about 0.27 eV lower.", "With a gap under 0.1 eV the masses are unsure, since a slight error in the levels could close it, or change a light mass greatly."]}, "run_times": {"this_property": ["r²SCAN+U single point with band energies, 7 runs (18 atoms, 512 k-points, spin-polarised): from 32 s (bands at 1 k-point) to 88 s (bands at 320 k-points) on 16 vCPUs (AMD EPYC), summing to 7.6 min.", "BoltzTraP2, band interpolation and Boltzmann transport (18 atoms, 8 bands, 709 irreducible k-points): 20 s on 4 vCPUs (Intel Xeon).", "Together these used 2.0 vCPU-hours."]}}